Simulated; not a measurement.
{"material": "amorphous Ta₇₆Ba₂₄ oxide", "family": "optical oxide films and glasses", "design": {"base": "Ta", "second": "Ba", "second_percent": 24, "third": null, "third_percent": 0, "fourth": null, "fourth_percent": 0}, "nominal_atomic_percent": {"Ba": 7.64, "O": 68.15, "Ta": 24.2}, "method": "One cell of this glass, which learned potentials quenched from the melt and DFT then relaxed. One cell's values scatter about the glass's. Springs kept the hot anions from pairing. So fast a quench leaves more disorder than a real glass has, and the composition may really crystallise or unmix. VASP then calculated the cells in r²SCAN+rVV10 at one k-point, without spin. A cell counts as relaxed if no force is over 0.15 eV/Å. A learned potential proposes how the ions follow a strain or a field, and directions in which it slides are pinned. That can leave one cell's modulus a fifth too high. The moduli are Voigt's averages, an upper bound. Neighbours are counted within 1.32 times the cation's usual distance to its three nearest anions, and their means are over the cations. The mean bond length averages each kind of bond's median. The formation energy is from the elements' crystals and molecules, whose runs had their own cutoff and k-meshes, with no correction. The electrons' responses are plain r²SCAN's. The spectrum is of independent electrons on a finer mesh, with the empty bands raised by HSE06's shift. Tauc's line is fitted where α is 30,000 to 200,000 per cm, and no gap is given where it ends well below the cells' lowest transitions. The index is at 633 nm, from ε∞ in a finite field, with that spectrum's dispersion.", "check_against_measurements": {"summary": "Against measurements on dense films and bulk glasses of oxides and oxynitrides, this method's mean error, and its root-mean-square error in a change, were: density 1% low and 5% (45 cases); Young's modulus 18% low and 21% (29 cases); index 1% high and 3% (34 cases); dielectric constant κ 3% low and 37% (76 cases); Tauc gap 13% low and 23% (31 cases, and 1 with no value). Over amorphous materials of all sorts, they were 1% high and 2% for 50 bond lengths, and 1% high and 13% for 53 coordination numbers. No formation energy or thermal conductivity was compared.", "properties": {"density": {"bar": "met", "least_change_taken_as_resolved": "12%"}, "Young's modulus": {"bar": "missed, with an error in a change of 21% (23% among films), against a bar of 11% and 64% for predicting no change", "least_change_taken_as_resolved": "26%"}, "refractive index": {"bar": "missed, with an error in a change of 4.1% among films, against a bar of 3.5% and 19% for predicting no change", "least_change_taken_as_resolved": "7%"}, "dielectric constant κ": {"bar": "missed, with an error in a change of 37% (45% among films), against a bar of 15% and 90% for predicting no change", "least_change_taken_as_resolved": "57%"}, "Tauc gap": {"bar": "missed, with an error in a change of 23%, against a bar of 9% and 39% for predicting no change", "least_change_taken_as_resolved": "26%"}, "mean bond length": {"bar": "missed, with an error in a change of 2.7% among films, against a bar of 2% and 22% for predicting no change", "least_change_taken_as_resolved": "4%"}, "mean coordination number": {"bar": "missed, with an error in a change of 13% (15% among films), against a bar of 10% and 69% for predicting no change", "least_change_taken_as_resolved": "17%"}}}, "atoms_in_the_cell": {"Ba": 8, "O": 68, "Ta": 24}, "density_g_per_cm3": 7.151, "youngs_modulus_gpa": 59.264, "mean_coordination": 6.219, "mean_bond_length_angstrom": 2.237, "formation_energy_ev_per_atom": -3.156, "static_dielectric_constant": 20.139, "refractive_index": 2.007, "tauc_gap_ev": 4.923, "bulk_modulus_gpa": 63.44, "shear_modulus_gpa": 22.043, "electronic_dielectric_constant": 3.884, "hse06_gap_between_levels_at_gamma_ev": 4.711, "failures": [], "structure_from_the_learned_potential": {"cubic_cell_side_angstrom": 11.579, "positions_angstrom": {"Ba": [[2.932, 0.909, 9.039], [1.583, 8.596, 8.892], [7.479, 9.779, 4.411], [9.234, 8.029, 8.948], [2.796, 6.792, 2.445], [8.868, 3.787, 2.29], [2.405, 10.945, 4.865], [5.489, 1.097, 1.929]], "O": [[4.28, 9.017, 9.881], [6.21, 3.011, 11.213], [9.124, 3.902, 11.009], [8.67, 7.671, 0.04], [8.805, 0.856, 6.702], [8.376, 1.616, 0.396], [4.673, 5.373, 4.112], [7.772, 5.393, 4.126], [1.691, 3.167, 5.407], [3.605, 0.972, 6.536], [5.464, 9.723, 1.051], [3.307, 4.543, 7.08], [7.969, 0.857, 9.522], [10.816, 11.235, 0.548], [4.259, 0.083, 11.069], [2.52, 4.219, 3.169], [2.86, 10.336, 1.747], [8.74, 4.762, 6.486], [9.78, 9.098, 1.93], [9.242, 2.84, 8.547], [2.312, 6.102, 5.11], [9.519, 2.78, 4.689], [1.128, 6.039, 7.424], [4.599, 3.065, 5.099], [0.216, 2.571, 3.024], [10.832, 3.051, 6.766], [11.285, 4.968, 4.799], [4.091, 5.566, 0.405], [3.701, 2.878, 1.001], [3.292, 3.547, 9.824], [9.732, 7.44, 4.039], [10.491, 5.696, 0.765], [6.073, 5.153, 6.428], [7.09, 8.069, 2.503], [11.252, 8.122, 10.748], [5.28, 5.264, 9.878], [3.278, 7.951, 0.194], [5.394, 7.251, 8.38], [10.151, 10.083, 4.874], [6.473, 3.313, 3.011], [8.422, 0.073, 2.703], [6.442, 10.034, 6.795], [6.975, 2.754, 5.714], [0.316, 7.751, 2.072], [0.702, 8.092, 4.701], [7.893, 10.271, 0.208], [11.166, 2.43, 10.457], [6.727, 10.003, 9.221], [9.195, 10.233, 7.655], [2.87, 6.309, 9.453], [5.497, 0.213, 4.534], [7.946, 6.061, 8.718], [0.493, 10.419, 2.844], [7.694, 7.642, 6.092], [11.309, 0.538, 8.207], [6.067, 7.406, 11.298], [1.81, 10.333, 10.976], [6.872, 3.528, 8.754], [3.715, 9.668, 7.424], [6.152, 0.936, 7.541], [1.336, 2.98, 8.324], [0.374, 5.013, 9.733], [1.508, 1.196, 0.846], [10.393, 6.988, 6.593], [2.855, 1.407, 3.199], [11.558, 0.848, 5.413], [0.989, 3.89, 0.766], [0.449, 9.981, 6.913]], "Ta": [[3.849, 9.987, 0.115], [0.424, 6.428, 5.667], [10.973, 8.912, 3.465], [5.336, 9.135, 8.086], [8.984, 11.528, 0.997], [11.189, 4.248, 11.197], [2.14, 4.783, 8.502], [1.097, 11.023, 1.029], [5.264, 1.398, 5.9], [7.918, 2.688, 10.182], [8.842, 6.464, 5.446], [6.4, 5.337, 8.253], [4.498, 3.906, 11.199], [6.21, 4.357, 4.53], [10.611, 11.025, 6.509], [11.147, 2.31, 8.565], [3.128, 4.395, 5.048], [8.76, 2.895, 6.479], [7.095, 8.563, 0.799], [10.476, 7.61, 0.722], [7.566, 11.308, 8.035], [4.39, 7.022, 10.506], [11.494, 2.697, 4.889], [2.049, 2.654, 2.152]]}}, "structure_relaxed_by_dft": {"cubic_cell_side_angstrom": 11.488, "positions_angstrom": {"Ba": [[3.072, 0.793, 8.902], [1.622, 8.47, 8.766], [7.391, 9.683, 4.311], [9.106, 7.859, 8.635], [2.189, 6.462, 2.094], [8.953, 3.296, 2.35], [2.446, 10.737, 4.782], [5.32, 0.964, 1.862]], "O": [[4.287, 8.857, 9.836], [6.182, 2.886, 11.09], [9.063, 3.929, 11.085], [8.529, 8.376, 11.345], [8.757, 0.89, 6.776], [8.506, 1.478, 0.312], [4.72, 5.303, 3.977], [7.856, 5.198, 3.99], [1.659, 3.307, 5.413], [3.547, 0.974, 6.394], [5.097, 9.312, 1.285], [3.392, 4.568, 6.953], [7.863, 0.828, 9.481], [10.611, 10.642, 0.342], [4.291, 11.394, 11.036], [2.538, 4.071, 3.102], [2.683, 10.191, 1.799], [8.717, 4.806, 6.501], [9.437, 9.334, 2.125], [9.243, 2.856, 8.664], [2.321, 6.12, 4.884], [9.443, 2.782, 4.85], [1.181, 6.013, 7.255], [4.576, 3.009, 4.982], [0.178, 2.562, 3.103], [10.738, 3.078, 6.863], [11.13, 5.0, 4.721], [4.043, 5.432, 0.377], [3.503, 2.726, 0.86], [3.3, 3.474, 9.661], [9.793, 7.362, 3.837], [10.43, 6.148, 0.5], [6.084, 5.088, 6.295], [7.091, 7.796, 2.508], [11.084, 8.238, 10.317], [5.28, 5.111, 9.775], [3.132, 7.755, 0.095], [5.418, 7.133, 8.315], [10.007, 10.03, 4.954], [6.454, 3.122, 2.942], [9.05, 0.574, 2.814], [6.547, 9.819, 6.785], [6.931, 2.69, 5.688], [0.301, 8.427, 1.691], [0.741, 8.11, 4.472], [7.266, 10.526, 1.186], [11.166, 2.546, 10.493], [6.66, 9.932, 9.238], [9.202, 10.171, 7.695], [2.904, 6.187, 9.322], [5.468, 0.118, 4.469], [7.882, 5.846, 8.82], [0.346, 10.644, 2.979], [7.712, 7.528, 5.842], [11.261, 0.515, 8.279], [6.078, 7.251, 11.254], [1.781, 10.186, 10.894], [6.899, 3.341, 8.523], [3.756, 9.66, 7.408], [6.04, 0.819, 7.463], [1.436, 2.883, 8.222], [0.377, 4.975, 9.562], [1.165, 1.1, 0.909], [10.369, 7.03, 6.435], [2.807, 1.313, 3.125], [0.044, 0.862, 5.489], [0.81, 4.097, 0.92], [0.544, 9.892, 6.828]], "Ta": [[3.638, 9.77, 0.136], [0.468, 6.453, 5.522], [10.805, 9.049, 3.482], [5.349, 9.026, 8.073], [8.974, 11.323, 1.196], [11.027, 4.43, 11.111], [2.166, 4.722, 8.346], [0.934, 10.776, 1.093], [5.237, 1.359, 5.801], [7.922, 2.612, 10.198], [8.88, 6.341, 5.22], [6.381, 5.176, 8.147], [4.452, 3.782, 11.079], [6.229, 4.247, 4.415], [10.604, 10.978, 6.581], [11.164, 2.312, 8.624], [3.183, 4.421, 4.93], [8.647, 2.933, 6.642], [6.858, 8.558, 0.931], [10.324, 8.047, 0.453], [7.535, 11.199, 7.989], [4.424, 6.875, 10.416], [11.403, 2.703, 4.978], [1.93, 2.527, 2.113]]}}, "run_times": ["melt and quench on the learned potential PET-MAD-S 1.6 (with VASP's single points, to correct its pressure), 6 runs (98 to 100 atoms): 6,971 to 7,671 s each on 4 vCPUs (AMD EPYC).", "r²SCAN+rVV10 relaxation in VASP, 6 runs (98 to 100 atoms): 942 to 3,714 s each on 16 vCPUs (AMD EPYC).", "r²SCAN response to a field in VASP, 4 runs (98 to 100 atoms): 1,897 to 3,795 s each on 16 vCPUs (AMD EPYC, Intel Xeon).", "r²SCAN+rVV10 force constants in VASP, 4 runs (98 to 100 atoms): 698 to 1,055 s each on 16 vCPUs (AMD EPYC, Intel Xeon).", "r²SCAN+rVV10 elastic constants in VASP, 6 runs (98 to 100 atoms): 1,018 to 1,855 s each on 16 vCPUs (AMD EPYC, Intel Xeon).", "HSE06 levels in VASP, 4 runs (98 to 100 atoms): 293 to 529 s each on 16 vCPUs (AMD EPYC, Intel Xeon).", "r²SCAN optical spectrum in VASP, 4 runs (98 to 100 atoms): 660 to 1,357 s each on 16 vCPUs (AMD EPYC, Intel Xeon)."]}